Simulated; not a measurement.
{"formula": "Bi2ZnCrO6", "space_group": "Cm", "property": "relaxed structure and formation energy", "method": {"name": "r²SCAN+U (U = 1 eV on Cr)", "program": "dft", "known_error": "On oxides and halides with a U in our tests, it missed measured formation enthalpies by 0.03 eV per atom and volumes by 1% on average. Its competing phases and elements may have used any of our builds. Put on one zero, their energies agreed within 0.13 meV per atom in nine of ten, but about one magnetic run in fifty ended in another state."}, "notes": ["A learned potential took the relaxation's first steps, and DFT finished it. No distortion of lower symmetry was looked for, except any that an order of spins or orbitals brings, so the crystal may be unstable against one.", "The values with spin–orbit coupling rest on a further run, with no atom moved and the spins started along c. All the others leave it out. In our tests on four compounds of Pb, formation energies lay 0.12 eV per atom below measured enthalpies on average without the coupling, and 0.03 below with it.", "The hull is built from a list of measured and predicted phases of these elements, in the same method. Most of those were relaxed by a learned potential and then loosely by DFT, which in a few left the potential's cell as it was.", "The energies of the metals with a U, and of O₂, F₂ and Cl₂, each have a shift that is fitted to measured formation enthalpies.", "A label such as O1 counts that element's sites, in the structure's order.", "The formation energy is relative to rhombohedral Bi, hcp Zn, Cr's fitted energy and O₂'s fitted energy.", "Our list of phases has no other structure of this formula, so none was compared.", "Its gap is called direct or indirect in the zone of the magnetic cell, which is twice as large as the crystal's primitive cell and folds its bands.", "In our tests on oxides, the gap in r²SCAN with a U missed measured ones by 0.5 eV on average, and was about as often too wide as too narrow.", "r²SCAN+U can choose the wrong magnetic order, or give one to a crystal that really has none."], "caution": "Some of these results are doubtful; see the notes after them.", "values": {"formation_energy_eV_per_atom": -1.614, "energy_above_hull_meV_per_atom": 88, "band_gap_eV": 1.01, "gap_is_direct": true, "least_direct_gap_eV": 1.01, "density_g_per_cm3": 8.16, "volume_Å3_per_atom": 12.85, "magnetic_order": "antiferromagnetic", "kind_of_order_is_decided_in_this_method": true, "net_moment_μB_per_formula_unit": 0.0, "formation_energy_with_spin_orbit_eV_per_atom": -1.522, "band_gap_with_spin_orbit_eV": 0.98, "dimensions_of_bonding": 3, "is_polar": true, "nearest_neighbours_Å": {"Cr–O": 1.75, "Zn–O": 1.91, "Bi–O": 2.27}, "neighbours": {"Bi": "6 O at 2.27 to 2.54 Å", "Zn": "5 O at 1.91 to 2.07 Å [ZnO₅ square pyramid]", "Cr": "6 O (5 at 1.75 to 1.98 and 1 at 2.23 Å) [CrO₆ octahedron, uneven bonds, angles 72 to 103°]", "O1": "1 Cr at 1.75 Å and 2 Bi at 2.54 Å", "O2, O3 and O5": "1 Cr at 1.81 to 1.98 Å, 1 Zn at 2.05 to 2.07 Å and 2 Bi at 2.27 to 2.41 Å", "O4": "1 Zn at 1.91 Å, 1 Cr at 2.23 Å and 2 Bi at 2.40 Å"}, "shortest_distances_of_other_pairs_Å": {"Bi–Cr": 3.11, "Bi–Zn": 3.36, "Bi–Bi": 3.54, "Zn–Cr": 3.61}, "lowest_mixture_of_other_formulas": [{"formula": "Bi8CrO15", "space_group": "P2_1/m", "share_of_atoms": 0.48, "formation_energy_eV_per_atom": -1.472}, {"formula": "ZnCr2O4", "space_group": "Fd-3m", "share_of_atoms": 0.233, "formation_energy_eV_per_atom": -2.261, "structure_is_from": "the Materials Project"}, {"formula": "Bi6Cr2O15", "space_group": "Ccc2", "share_of_atoms": 0.153, "formation_energy_eV_per_atom": -1.566, "structure_is_from": "the Materials Project"}, {"formula": "ZnO", "space_group": "P6_3mc", "share_of_atoms": 0.133, "formation_energy_eV_per_atom": -1.71, "structure_is_from": "the Materials Project"}], "energy_above_that_mixture_meV_per_atom": 88}, "structure": {"cell": {"a": 7.491, "b": 7.745, "c": 5.676, "beta": 128.7}, "sites": [["Bi", "4b", 0, 0.2286, 0], ["Zn", "2a", 0.4852, 0, 0.4655], ["Cr", "2a", 0.9248, 0, 0.3808], ["O", "2a", 0.0972, 0, 0.7745], ["O", "2a", 0.1541, 0, 0.321], ["O", "2a", 0.638, 0, 0.2645], ["O", "2a", 0.7406, 0, 0.8858], ["O", "4b", 0.3993, 0.2484, 0.307]], "relaxed_in": "r²SCAN+U (U = 1 eV on Cr)", "before_relaxation": {"source": "a calculated one from the Alexandria database", "space_group": "Cm", "cell": {"a": 7.804, "b": 7.568, "c": 5.945, "beta": 129.64}, "sites": [["Bi", "4b", 0, 0.2317, 0], ["Zn", "2a", 0.4912, 0, 0.4645], ["Cr", "2a", 0.9307, 0, 0.3775], ["O", "2a", 0.1037, 0, 0.7642], ["O", "2a", 0.1688, 0, 0.323], ["O", "2a", 0.6394, 0, 0.2758], ["O", "2a", 0.7413, 0, 0.8798], ["O", "4b", 0.3942, 0.2548, 0.2833]]}}, "notes_on_the_results": {"notes": ["Through its 6 O, Bi shares faces with 1 Bi and 1 Cr, edges with 2 Zn and 1 Cr, and corners with 3 Bi (Bi–O–Bi 108 to 122°), 1 Zn and 1 Cr. Through its 5 O, Zn shares edges with 4 Bi, and corners with 2 Bi and 5 Cr. Through its 6 O, Cr shares faces with 2 Bi, edges with 2 Bi, and corners with 2 Bi and 5 Zn.", "Occupations of the d shells' natural orbitals, out of 1 for each spin, with U = 1 eV on Cr: Cr, majority 0.98, 0.97, 0.42, 0.39, 0.34 and minority 0.33, 0.29, 0.23, 0.16, 0.12.", "The electrons with a U may settle in several states, and this is the lowest that a search found in this cell."]}, "run_times": {"relaxation_and_ground_state": ["The learned potential PET-OMat, first guess at the structure, which DFT may not use (10 atoms): 17 s on 4 vCPUs (Intel Xeon).", "r²SCAN+U single point, 12 runs: from 7 s (10 atoms, 144 k-points, light settings) to 23 s (10 atoms, 294 k-points) on 4 vCPUs (AMD EPYC), summing to 2.9 min.", "r²SCAN+U single point, 9 runs (spin-polarised): from 8 s (20 atoms, 72 k-points, light settings) to 25 s (20 atoms, 150 k-points) on 16 vCPUs (AMD EPYC), summing to 2.2 min.", "r²SCAN+U search for the lowest filling of the orbitals, 2 runs (spin-polarised, light settings): 17 s (10 atoms, 3×3×3 k-mesh) and 21 s (20 atoms, 12 k-points) on 4 vCPUs (AMD EPYC).", "r²SCAN+U relaxation, 3 runs (10 atoms): from 13 s (128 k-points, 2 steps) to 22 s (144 k-points, spin-polarised, 9 steps) on 16 vCPUs (AMD EPYC), summing to 51 s.", "r²SCAN+U single point with band energies, 2 runs (20 atoms, 150 k-points, spin-polarised): 52 s (bands at 87 k-points) and 87 s (bands at 10 k-points) on 16 vCPUs (AMD EPYC).", "r²SCAN+U single point with band energies (20 atoms, 24 k-points, bands at 10 k-points, spin-polarised): 17 s on 4 vCPUs (AMD EPYC).", "r²SCAN+U+SOC single point with band energies (20 atoms, 24 k-points, bands at 10 k-points): 26 s on 16 vCPUs (AMD EPYC).", "Together these used 1.8 vCPU-hours."]}}